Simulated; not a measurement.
{"formula": "Zn2PAt", "space_group": "I-42d", "property": "electric field gradients and quadrupole couplings", "method": {"name": "r²SCAN+rVV10", "program": "dft", "known_error": "In our tests on 74 crystals, 83 quadrupole couplings of various elements lay typically 10% from the measured ones, and within 25% four times in five, though small ones can be far off."}, "notes": ["The gradients are for atoms at rest. Vzz is the tensor's principal value of largest size. A coupling is the size of eQVzz/h, for the isotope's tabulated quadrupole moment Q (Stone, IAEA, INDC(NDS)-0833, 2021).", "Spin–orbit coupling is left out, which can move the gradients at and beside At. In our tests it moved some heavy elements' by next to nothing, and Bi's in Bi₂Se₃ by over half.", "We haven't compared a gradient at At with measurement, so the known error doesn't cover it.", "The remaining notes are on the crystal's structure and ground state.", "Nearly all the compounds of At from which the hull is built are copies of like elements' compounds, so a missing competing phase is likelier than usual.", "Spin–orbit coupling, left out unless a result names it, is strong in At. In our r²SCAN tests it raised four astatides' formation energies by 0.2 eV per At atom, lowered KAtF₄'s by as much, and narrowed the astatides' gaps by up to 0.9 eV.", "The gap in r²SCAN+rVV10 is typically 20 to 30% too narrow, by our tests.", "With spin–orbit coupling a gap in r²SCAN+rVV10 is usually too narrow, so it needn't be nearer the real one than the gap without."], "structure": {"cell": {"a": 6.008, "c": 11.649}, "sites": [["Zn", "8d", 0.1526, 0.25, 0.125], ["P", "4a", 0, 0, 0], ["At", "4b", 0, 0, 0.5]], "relaxed_in": "r²SCAN+rVV10", "starting_structure": "a guess, made by putting other elements into another crystal's structure, with its cell estimated from like compounds, by learned potentials and a fit to DFT's volumes"}, "values": {"sites": {"Zn": {"Vzz_1e21_V_per_m2": -14.2, "asymmetry": 0.33, "Vzz_axis": "at 24° to its shortest bond (to P)", "isotope": "67Zn", "quadrupole_coupling_size_MHz": 41.9, "highest_NQR_line_MHz": 12.3}, "P": {"Vzz_1e21_V_per_m2": 0.54, "asymmetry": 0.0}, "At": {"Vzz_1e21_V_per_m2": -19.7, "asymmetry": 0.0}}}, "ground_state": {"method": "r²SCAN+rVV10", "program": "dft", "energy_above_hull_meV_per_atom": 0, "magnetic_order": "none"}, "run_times": {"this_property": ["r²SCAN+rVV10 single point with electric field gradients (8 atoms, 200 k-points): 28 s on 4 vCPUs (Intel Xeon)."]}}